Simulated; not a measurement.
{"material": "amorphous SiO₂/largely crystalline HfO₂ with an oxide layer of B", "family": "dipole layers between amorphous silica and largely crystalline hafnia", "design": {"dopant": "B", "codopant": null, "share": 50}, "added_cations_1e14_per_cm2": {"B": 7.26}, "method": "Learned potentials made this structure. NEP89 quenched the two films, and PET-MAD relaxed them, and then, with every mass set to 25 u, melted the middle of the stack at 5000 K, held it at 3200 K for 4.5 ps, cooled it to 1400 K in 9 ps and then to 100 K, and relaxed it. r²SCAN at 500 eV (PAW, Γ point, dipole correction) then relaxed it for up to 12 steps, towards 0.12 eV/Å. Atoms tagged 0 stayed where the potentials put them, and those tagged 2 moved as one body. A threshold shift is the vacuum step of a blank, which is the same stack with a layer of HfO₂, less this stack's.", "check_against_measurements": "This method missed its check: for six elements, differences between mean shifts were 0.32 V off, where 0.25 was allowed and predicting no change gives 0.44. That supports a large change's direction, and not its size. The other quantities are unchecked. No measured shift was compared for B.", "limits": "There is no silicon channel, gate metal or fixed charge, and the layer was put at the interface by hand. The potentials have no explicit long-range electrostatics. PET-MAD's energies favour large dipoles more than r²SCAN's do, so it probably exaggerates differences between layers. The slab's free faces can set its gap.", "note": "This is one small glass. Its step scatters by about 0.8 V from glass to glass, so only the mean of many is a prediction. A state's shares are as the DFT code divides it among the atoms, and another division would give other shares.", "caution": "Some of these results are doubtful; see the notes after them.", "zero_of_the_shifts": "The blank only adds HfO₂ to HfO₂, which should shift nothing, yet its vacuum step lies 0.26 ± 0.05 V from that of the stack with no layer, for an unknown cause. So the zero of these shifts is unsure by about that much, and those from the blank were mostly more negative than the measured ones. This layer's mean shift is negative from the blank and positive from the stack with no layer, so the calculation doesn't show which way it moves a threshold.", "threshold_shift_of_all_cells_V": {"mean": -0.07, "standard_error": 0.08, "cells": 127, "mean_from_the_stack_with_no_layer": 0.189}, "r2SCAN": {"vacuum_step_hafnia_less_silica_eV": -2.156, "slab_gap_eV": 4.194, "highest_filled_state_shares": {"O": 0.96, "Si": 0.04, "Hf": 0.0, "B": 0.01}, "lowest_empty_state_shares": {"O": 0.39, "Si": 0.0, "Hf": 0.61, "B": 0.0}, "threshold_shift_V": 0.516, "largest_force_left_eV_per_angstrom": 1.227, "dopants": {"B": {"effective_coordination_number": 2.98, "oxygen_bond_angstrom": 1.371, "share_of_its_oxygens_on_Si": 0.38, "share_of_its_oxygens_on_Hf": 0.48}}, "Si_O_Si_bridges": 44, "oxygens_on_one_Si": 8, "O_O_bonds": 0}, "HSE06_on_that_structure": {"vacuum_step_hafnia_less_silica_eV": -2.303, "slab_gap_eV": 5.301}, "structure_from_the_learned_potentials": {"cell_angstrom": [10.5, 10.5, 29.0], "elements": "O O Si O Si O Si O O O O Si O Si O O Si O O O O O O Si O O O O Si O O O Si Si Si O O Si O O Si O Si O O Si Si O O Si O Si Si O Si Si O O O O O O O O O O O Si O O Si Si O O Hf Hf O O O Hf Hf O O O O Hf Hf O Hf O Hf Hf O O O O O O O Hf Hf O O O O O O O O O Hf Hf O O O Hf Hf O O Hf O Hf O O O O Hf O Hf Hf O Hf Hf O O O O O Hf O Hf O O O B B B O B B O O O B O O B B O O O O O O", "tags": "00001100111011010101000000110000100001011011001110101111010001100100101011122122111212212221211121221111211112211212122221222111222112221212122111111111111111111111", "positions_angstrom": [[2.664, 7.051, 7.647], [5.564, 3.476, 8.118], [6.219, 0.589, 7.148], [2.446, 10.055, 9.058], [4.44, 4.063, 11.92], [6.507, 1.585, 11.039], [6.163, 3.412, 6.617], [1.375, 8.033, 5.614], [5.923, 9.024, 14.352], [6.74, 6.73, 10.287], [10.362, 7.17, 12.377], [8.824, 4.387, 7.436], [4.964, 5.582, 11.938], [6.839, 2.422, 12.428], [7.292, 1.156, 8.26], [1.178, 5.549, 10.676], [5.41, 6.345, 6.124], [4.122, 7.11, 9.974], [6.736, 7.254, 5.815], [0.167, 10.164, 10.154], [0.376, 8.959, 7.865], [8.032, 5.595, 8.115], [9.531, 3.603, 8.676], [0.558, 3.048, 8.698], [3.46, 4.846, 8.696], [6.916, 9.828, 6.413], [5.465, 3.204, 12.851], [6.637, 6.266, 16.539], [0.179, 8.973, 6.267], [4.008, 6.889, 5.43], [3.392, 2.081, 8.718], [5.607, 4.732, 5.8], [1.377, 4.138, 11.417], [7.649, 8.38, 6.606], [3.836, 6.4, 8.574], [9.908, 4.815, 6.295], [5.872, 1.86, 6.151], [9.322, 10.478, 10.904], [5.21, 6.528, 7.723], [1.285, 7.926, 10.15], [9.599, 3.07, 12.938], [7.77, 8.082, 8.216], [5.315, 6.9, 11.064], [9.367, 6.853, 10.006], [9.162, 8.438, 5.968], [3.307, 0.58, 8.096], [7.956, 6.815, 9.204], [8.994, 1.51, 10.373], [0.189, 4.181, 12.536], [0.934, 4.253, 6.189], [2.821, 3.985, 12.173], [4.21, 3.451, 8.982], [7.508, 1.0, 9.886], [10.337, 7.14, 14.772], [1.095, 9.242, 9.265], [4.643, 8.479, 13.573], [0.987, 2.714, 5.568], [4.68, 3.416, 10.486], [1.383, 4.032, 7.719], [1.86, 5.415, 5.556], [4.829, 0.07, 7.844], [1.16, 3.042, 10.215], [7.879, 9.924, 10.336], [2.594, 0.757, 6.641], [7.766, 3.491, 6.636], [9.092, 2.997, 14.48], [0.278, 0.039, 5.76], [2.464, 6.873, 6.027], [5.221, 8.125, 12.097], [0.528, 1.597, 7.949], [0.269, 6.872, 10.828], [1.073, 1.298, 6.42], [8.627, 1.058, 15.666], [9.609, 5.986, 17.332], [9.072, 5.375, 19.299], [2.394, 8.73, 23.149], [0.923, 8.732, 21.756], [7.958, 10.184, 18.776], [8.894, 8.741, 21.549], [2.396, 1.728, 23.149], [9.251, 8.748, 19.349], [10.194, 0.036, 19.902], [7.169, 4.878, 18.887], [1.248, 10.481, 23.57], [0.382, 0.794, 16.401], [2.395, 5.226, 23.147], [10.311, 3.479, 22.034], [2.541, 0.053, 18.803], [7.648, 5.231, 23.133], [3.693, 6.978, 23.519], [5.058, 6.98, 22.044], [3.499, 1.735, 19.467], [3.691, 10.479, 23.524], [2.282, 3.205, 19.369], [4.051, 7.197, 14.409], [5.35, 8.663, 18.18], [8.894, 1.73, 21.551], [6.446, 3.887, 16.157], [0.926, 5.228, 21.75], [5.055, 10.48, 22.046], [3.267, 4.926, 19.501], [4.702, 1.776, 17.832], [4.881, 0.007, 19.915], [1.634, 5.631, 18.689], [3.64, 8.734, 21.563], [10.446, 8.593, 17.622], [10.178, 6.982, 19.956], [4.813, 3.412, 19.943], [1.882, 7.002, 13.551], [6.17, 8.731, 21.75], [5.059, 3.479, 22.043], [1.458, 9.904, 17.216], [9.744, 3.538, 19.872], [6.172, 1.728, 21.757], [4.618, 5.13, 18.022], [10.313, 6.98, 22.032], [3.747, 8.796, 19.387], [8.945, 6.983, 23.502], [6.502, 10.478, 23.568], [7.647, 8.731, 23.135], [8.898, 5.232, 21.548], [6.037, 6.692, 18.405], [1.248, 3.48, 23.57], [8.943, 10.483, 23.512], [3.644, 1.727, 21.563], [9.592, 10.141, 12.467], [8.612, 6.895, 15.729], [6.226, 10.382, 16.244], [7.649, 1.729, 23.139], [10.31, 10.483, 22.036], [3.692, 3.475, 23.519], [6.137, 0.182, 18.14], [8.965, 1.664, 19.37], [6.172, 5.231, 21.749], [6.503, 3.483, 23.564], [1.25, 6.977, 23.565], [4.542, 6.919, 19.911], [8.942, 3.482, 23.504], [1.108, 6.75, 17.253], [3.644, 5.226, 21.563], [5.898, 3.475, 18.039], [0.926, 1.731, 21.754], [6.504, 6.982, 23.563], [7.788, 8.656, 15.746], [0.129, 0.384, 13.008], [9.673, 1.39, 16.515], [6.859, 5.098, 15.74], [3.433, 9.567, 13.402], [2.751, 6.814, 14.614], [6.655, 9.37, 15.446], [2.457, 8.13, 18.017], [0.052, 1.731, 12.825], [2.343, 9.52, 15.511], [0.514, 7.092, 13.578], [8.194, 3.301, 12.127], [7.282, 1.547, 13.755], [8.271, 1.889, 14.658], [2.328, 9.81, 14.17], [2.314, 6.28, 15.782], [7.735, 5.419, 14.741], [7.048, 1.998, 18.853], [1.186, 10.282, 13.585], [7.789, 7.329, 19.106], [9.47, 2.207, 17.567]]}, "structure_after_r2SCAN": {"cell_angstrom": [10.5, 10.5, 29.0], "elements": "O O Si O Si O Si O O O O Si O Si O O Si O O O O O O Si O O O O Si O O O Si Si Si O O Si O O Si O Si O O Si Si O O Si O Si Si O Si Si O O O O O O O O O O O Si O O Si Si O O Hf Hf O O O Hf Hf O O O O Hf Hf O Hf O Hf Hf O O O O O O O Hf Hf O O O O O O O O O Hf Hf O O O Hf Hf O O Hf O Hf O O O O Hf O Hf Hf O Hf Hf O O O O O Hf O Hf O O O B B B O B B O O O B O O B B O O O O O O", "tags": "00001100111011010101000000110000100001011011001110101111010001100100101011122122111212212221211121221111211112211212122221222111222112221212122111111111111111111111", "positions_angstrom": [[2.664, 7.051, 7.647], [5.564, 3.476, 8.118], [6.219, 0.589, 7.148], [2.446, 10.055, 9.058], [4.39, 4.1, 11.914], [6.466, 1.602, 11.008], [6.163, 3.412, 6.617], [1.375, 8.033, 5.614], [6.102, 8.79, 14.243], [6.714, 6.731, 10.28], [10.288, 7.194, 12.345], [8.824, 4.387, 7.436], [4.922, 5.616, 11.934], [6.763, 2.446, 12.396], [7.292, 1.156, 8.26], [1.134, 5.551, 10.682], [5.41, 6.345, 6.124], [4.093, 7.126, 9.961], [6.736, 7.254, 5.815], [0.149, 10.165, 10.161], [0.376, 8.959, 7.865], [8.032, 5.595, 8.115], [9.531, 3.603, 8.676], [0.558, 3.048, 8.698], [3.46, 4.846, 8.696], [6.916, 9.828, 6.413], [5.413, 3.246, 12.839], [6.432, 6.424, 16.27], [0.179, 8.973, 6.267], [4.008, 6.889, 5.43], [3.392, 2.081, 8.718], [5.607, 4.732, 5.8], [1.325, 4.142, 11.421], [7.649, 8.38, 6.606], [3.836, 6.4, 8.574], [9.908, 4.815, 6.295], [5.872, 1.86, 6.151], [9.308, 10.482, 10.921], [5.21, 6.528, 7.723], [1.262, 7.927, 10.145], [9.56, 3.036, 12.912], [7.77, 8.082, 8.216], [5.283, 6.921, 11.045], [9.343, 6.848, 9.994], [9.162, 8.438, 5.968], [3.307, 0.58, 8.096], [7.935, 6.81, 9.196], [8.976, 1.517, 10.392], [0.125, 4.182, 12.529], [0.934, 4.253, 6.189], [2.776, 4.017, 12.177], [4.21, 3.451, 8.982], [7.5, 1.0, 9.889], [10.234, 7.284, 14.73], [1.085, 9.25, 9.267], [4.672, 8.493, 13.557], [0.987, 2.714, 5.568], [4.65, 3.444, 10.492], [1.383, 4.032, 7.719], [1.86, 5.415, 5.556], [4.829, 0.07, 7.844], [1.142, 3.049, 10.219], [7.858, 9.936, 10.363], [2.594, 0.757, 6.641], [7.766, 3.491, 6.636], [9.034, 2.934, 14.455], [0.278, 0.039, 5.76], [2.464, 6.873, 6.027], [5.143, 8.165, 12.044], [0.528, 1.597, 7.949], [0.234, 6.88, 10.809], [1.073, 1.298, 6.42], [8.162, 1.369, 15.882], [9.339, 6.061, 17.158], [8.709, 5.47, 19.076], [2.052, 8.785, 22.92], [0.581, 8.788, 21.526], [7.519, 10.278, 18.814], [8.552, 8.796, 21.319], [2.054, 1.783, 22.919], [8.887, 8.802, 19.138], [9.869, -0.004, 19.759], [6.82, 4.979, 18.616], [0.906, 10.536, 23.34], [-0.173, 0.482, 15.506], [2.053, 5.281, 22.917], [9.97, 3.534, 21.804], [2.175, 0.236, 18.552], [7.306, 5.287, 22.904], [3.351, 7.034, 23.289], [4.716, 7.036, 21.814], [3.201, 1.838, 19.219], [3.35, 10.534, 23.295], [2.017, 3.33, 19.124], [3.996, 7.243, 14.382], [5.003, 8.76, 17.931], [8.553, 1.786, 21.322], [6.206, 4.051, 15.863], [0.584, 5.284, 21.521], [4.714, 10.535, 21.816], [3.006, 5.036, 19.258], [4.454, 1.865, 17.602], [4.542, 0.104, 19.671], [1.38, 5.798, 18.545], [3.298, 8.789, 21.334], [10.085, 8.68, 17.418], [9.834, 7.052, 19.736], [4.566, 3.484, 19.693], [1.813, 7.16, 13.519], [5.828, 8.787, 21.52], [4.717, 3.534, 21.813], [0.98, 10.136, 16.998], [9.355, 3.581, 19.545], [5.83, 1.784, 21.527], [4.321, 5.222, 17.733], [9.971, 7.036, 21.802], [3.412, 8.91, 19.129], [8.603, 7.039, 23.272], [6.16, 10.533, 23.338], [7.305, 8.787, 22.905], [8.556, 5.288, 21.319], [5.7, 6.798, 18.103], [0.906, 3.536, 23.34], [8.601, 10.538, 23.282], [3.302, 1.782, 21.333], [9.589, 10.17, 12.488], [8.447, 7.08, 15.604], [5.847, 10.404, 15.973], [7.308, 1.784, 22.91], [9.968, 10.538, 21.807], [3.35, 3.531, 23.289], [5.839, 0.3, 17.866], [8.678, 1.66, 19.174], [5.83, 5.287, 21.519], [6.161, 3.539, 23.335], [0.908, 7.033, 23.335], [4.219, 7.005, 19.654], [8.601, 3.537, 23.275], [0.858, 6.89, 17.09], [3.302, 5.282, 21.333], [5.612, 3.585, 17.716], [0.584, 1.787, 21.524], [6.162, 7.037, 23.333], [7.7, 8.879, 15.954], [0.166, 0.411, 12.973], [9.46, 1.106, 16.27], [6.703, 5.252, 15.486], [3.59, 9.7, 13.566], [2.676, 6.929, 14.579], [6.545, 9.394, 15.392], [2.048, 8.351, 17.822], [0.069, 1.76, 12.78], [2.156, 9.737, 15.477], [0.439, 7.208, 13.539], [8.143, 3.296, 12.124], [7.142, 1.591, 13.748], [8.063, 1.986, 14.681], [2.354, 9.941, 14.128], [2.214, 6.411, 15.747], [7.668, 5.56, 14.563], [6.946, 2.135, 18.298], [1.351, 10.344, 13.295], [7.426, 7.382, 18.917], [9.897, 1.338, 17.58]]}, "notes_on_the_results": {"known_limit": "The melt's height was fixed by an assumed volume for each oxide, mostly near its crystal's, so the added thickness largely repeats that input, and says little about which volumes suit a glass. Also, the blank's own HfO₂ opens about two Si–O–Si bridges a cell, and leaves about four more oxygens on one Si, so a gain in bridges against the blank needn't mean that a layer makes any. "}, "run_times": ["melt and quench of 2 cells with the learned potential PET-MAD, 64 runs (164 atoms): 2,351 to 4,803 s each on 4 vCPUs (AMD EPYC, Intel Xeon).", "r²SCAN relaxation, 128 runs (164 atoms): 96 to 655 s each on 16 vCPUs (AMD EPYC, Intel Xeon).", "HSE06 single point, 4 runs (164 atoms): 414 to 902 s each on 16 vCPUs (AMD EPYC, Intel Xeon)."]}